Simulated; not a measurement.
{"formula": "La3Pd3Ge", "space_group": "Imm2", "property": "orbital make-up of the electronic states", "method": {"name": "r²SCAN, with Löwdin's projections of the states", "program": "our DFT code", "known_error": "In our tests on 61 crystals, our DFT code and VASP agreed within 0.05 eV on a centre and 1 point on a share nine times in ten, but another choice of orbitals often changes a share by 10 to 60% of itself, and typically moves a centre by 0.1 eV, or by 0.3 for an early metal's d and 0.7 for a metal's p."}, "notes": ["Our DFT code projects the states on free atoms' orbitals, made orthogonal by Löwdin's method, and our own script averages over energy, so counts and shares are approximate.", "A shell's centre is the mean energy of the middle 80% of its filled states, over all its element's atoms, and its marks are the means around their 10% and 90% points. Its count includes its share of the bonds, so a formally empty shell has one too.", "Energies are from the Fermi level, and states are counted down to −12 eV, or −17 for La 5d, Ge 4s and Ge 4p. A shell may have gaps between its marks, so its centre is a mean and needn't be a level. Weight in a distant band can pull a mark far out, and the centre too.", "Densities of states are of both spins, and are converged to about 5%, except beside narrow peaks and in dips. Those at the Fermi level are averaged over about 0.1 eV, so beside a steep edge they take in its tail.", "The rest of the states lies in shells that aren't named, such as most elements' outer s, or in no orbital, as between the atoms. Most metals' empty p shells aren't projected on, so their neighbours' counts and shares take in part of that weight.", "The d shell of La is wide enough to take in part of the neighbours' states, so its weight in the filled states and at the Fermi level can be too high.", "The f shell of La is empty in the free atom, so its count is mixed in from other states, and its weight in the filled states and at the Fermi level depends much on the projection."], "values": {"filled_shells": {"La 5d": {"electrons_per_atom": 2.0, "centre_eV": -2.16, "lower_mark_eV": -4.7, "upper_mark_eV": -0.4}, "La 4f": {"electrons_per_atom": 0.2, "centre_eV": -1.94, "lower_mark_eV": -4.0, "upper_mark_eV": -0.2}, "Pd 4d": {"electrons_per_atom": 9.2, "centre_eV": -3.35, "lower_mark_eV": -4.2, "upper_mark_eV": -2.3}, "Ge 4s": {"electrons_per_atom": 1.4, "centre_eV": -8.46, "lower_mark_eV": -8.9, "upper_mark_eV": -4.0}, "Ge 4p": {"electrons_per_atom": 2.9, "centre_eV": -2.3, "lower_mark_eV": -4.4, "upper_mark_eV": -0.4}}, "states_at_the_fermi_level_per_eV_per_atom": 0.53, "mean_states_per_eV_per_atom_in_ranges_from_the_fermi_level": {"−1.5 to 0 eV": 0.58, "−0.3 to 0 eV": 0.49, "0 to 0.3 eV": 0.64, "0 to 1.5 eV": 0.98}, "shares_at_the_fermi_level_percent": {"La 5d": 52, "Ge 4p": 13, "Pd 4d": 8, "La 4f": 6, "Ge 4s": 1, "the rest": 20}, "states_at_the_fermi_level_per_eV_per_atom_of_its_element": {"La 5d": 0.64, "La 4f": 0.08, "Pd 4d": 0.11, "Ge 4s": 0.035, "Ge 4p": 0.47}}, "structure": {"cell": {"a": 4.19, "b": 4.349, "c": 19.058}, "sites": [["La", "2a", 0, 0, 0], ["La", "2a", 0, 0, 0.3626], ["La", "2b", 0, 0.5, 0.1797], ["Pd", "2a", 0, 0, 0.5383], ["Pd", "2a", 0, 0, 0.8368], ["Pd", "2b", 0, 0.5, 0.7479], ["Ge", "2b", 0, 0.5, 0.6175]], "relaxed_in": "r²SCAN", "starting_structure": "a calculated one from the Alexandria database"}, "ground_state": {"method": "r²SCAN", "program": "our DFT code", "energy_above_hull_meV_per_atom": 37, "magnetic_order": "none"}, "notes_on_the_results": {"notes": ["Within 1.5 eV of the Fermi level the density of states, per eV and atom and averaged over about 0.1 eV, is highest (1.35) at +1.25 eV. Within 1.5 eV of the Fermi level it is lowest (0.46) at −1.40 eV."]}, "run_times": {"this_property": ["Our DFT code, r²SCAN single point with density of states (7 atoms, 9×9×9 k-mesh, 16×16×16 k-mesh for the density of states): 73 s on 16 vCPUs (AMD EPYC)."]}}